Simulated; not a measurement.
{"material": "amorphous SiO₂/largely crystalline HfO₂ with an oxide layer of 50% Mg and 50% Th", "family": "dipole layers between amorphous silica and largely crystalline hafnia", "design": {"dopant": "Th", "codopant": "Mg", "share": 50}, "added_cations_1e14_per_cm2": {"Mg": 3.63, "Th": 3.63}, "method": "Learned potentials made this structure. NEP89 quenched the two films, and PET-MAD relaxed them, and then, with every mass set to 25 u, melted the middle of the stack at 5000 K, held it at 3200 K for 4.5 ps, cooled it to 1400 K in 9 ps and then to 100 K, and relaxed it. r²SCAN at 500 eV (PAW, Γ point, dipole correction) then relaxed it for up to 12 steps, towards 0.12 eV/Å. Atoms tagged 0 stayed where the potentials put them, and those tagged 2 moved as one body. The undoped stacks' and crystalline oxides' values were calculated beforehand in the DFT code, with the same PAW files. A threshold shift is the vacuum step of a blank, which is the same stack with a layer of HfO₂, less this stack's.", "check_against_measurements": "This method missed its check: for six elements, differences between mean shifts were 0.32 V off, where 0.25 was allowed and predicting no change gives 0.44. That supports a large change's direction, and not its size. The other quantities are unchecked. No measured shift was compared for Th.", "limits": "There is no silicon channel, gate metal or fixed charge, and the layer was put at the interface by hand. The potentials have no explicit long-range electrostatics. PET-MAD's energies favour large dipoles more than r²SCAN's do, so it probably exaggerates differences between layers. The slab's free faces can set its gap. The melt's height is fixed by an assumed volume for each oxide, which the added thickness mostly repeats.", "note": "This is one small glass. Its step scatters from glass to glass by 0.6 to 1.2 V, depending on the layer, so only the mean of many is a prediction. A state's shares are as the DFT code divides it among the atoms, and another division would give other shares.", "zero_of_the_shifts": "The blank only adds HfO₂ to HfO₂, which should shift nothing, yet its vacuum step lies 0.26 ± 0.05 V from that of the stack with no layer, for an unknown cause. So the zero of these shifts is unsure by about that much, and those from the blank were mostly more negative than the measured ones.", "threshold_shift_of_all_cells_V": {"mean": -0.279, "standard_error": 0.066, "cells": 128, "mean_from_the_stack_with_no_layer": -0.014}, "r2SCAN": {"vacuum_step_hafnia_less_silica_eV": -1.664, "slab_gap_eV": 4.197, "highest_filled_state_shares": {"O": 0.95, "Si": 0.02, "Hf": 0.01, "Mg": 0.01, "Th": 0.01}, "lowest_empty_state_shares": {"O": 0.4, "Si": 0.0, "Hf": 0.6, "Mg": 0.0, "Th": 0.0}, "threshold_shift_V": 0.164, "largest_force_left_eV_per_angstrom": 0.075, "dopants": {"Mg": {"effective_coordination_number": 4.46, "oxygen_bond_angstrom": 2.003, "share_of_its_oxygens_on_Si": 0.44, "share_of_its_oxygens_on_Hf": 0.69}, "Th": {"effective_coordination_number": 5.25, "oxygen_bond_angstrom": 2.31, "share_of_its_oxygens_on_Si": 0.47, "share_of_its_oxygens_on_Hf": 0.42}}, "Si_O_Si_bridges": 41, "oxygens_on_one_Si": 14, "O_O_bonds": 0}, "structure_from_the_learned_potentials": {"cell_angstrom": [10.5, 10.5, 29.0], "elements": "O Si O O O O Si O O O Si O O O Si O O Si O Si O Si O O O Si O Si Si O Si Si O O O O Si O O O O O Si O O O O O Si Si Si Si O O O O O O O O Si O O Si Si Si O O Si O Si O O Hf O Hf Hf Hf Hf O Hf O Hf Hf O O Hf O Hf O Hf O Hf O O Hf O O O Hf O Hf O O O O O O O O O O Hf O O O O O O O O O O O Hf Hf Hf O Hf O O Hf O O O O Hf O Hf O Hf O O O O Mg O O O O Th Th Mg O O Mg O Th O O Mg O Th O", "tags": "01010000100110100100010101110100001000111101111011010101101111101001001111221122122112121211222211111221222112212122211112221221111212111222212111111111111111111111", "positions_angstrom": [[2.121, 7.28, 5.315], [6.493, 8.779, 10.016], [10.264, 1.556, 8.05], [5.177, 3.587, 12.346], [2.691, 8.242, 7.804], [8.355, 8.876, 6.87], [4.831, 10.38, 6.199], [0.05, 10.174, 6.089], [6.845, 0.469, 12.472], [6.27, 8.581, 8.438], [0.687, 0.964, 6.826], [3.04, 8.686, 11.113], [1.442, 2.529, 10.017], [10.127, 7.461, 5.686], [1.694, 7.858, 11.456], [0.096, 8.623, 8.102], [5.405, 4.219, 6.465], [5.664, 5.881, 10.213], [1.073, 3.748, 7.655], [0.381, 2.865, 8.809], [3.674, 9.359, 5.62], [9.215, 2.743, 11.135], [3.021, 3.514, 5.792], [9.028, 9.916, 13.051], [0.8, 4.905, 5.331], [6.705, 4.19, 12.219], [7.994, 3.187, 12.14], [2.342, 2.156, 14.325], [0.868, 6.426, 5.899], [3.857, 5.352, 13.76], [1.425, 3.586, 6.08], [3.498, 0.993, 8.421], [4.831, 1.484, 5.725], [4.603, 10.494, 7.791], [7.898, 9.357, 10.587], [6.742, 6.724, 6.708], [9.913, 8.779, 6.64], [4.023, 2.496, 8.024], [3.328, 0.655, 10.004], [2.54, 4.061, 11.815], [6.07, 0.019, 18.293], [7.672, 4.341, 16.035], [6.857, 8.356, 6.952], [4.33, 5.749, 11.113], [1.75, 6.609, 12.452], [9.556, 3.396, 9.673], [6.78, 4.841, 10.742], [1.055, 6.288, 7.518], [3.935, 4.698, 12.281], [6.711, 8.232, 16.3], [1.317, 7.613, 8.408], [10.187, 8.87, 13.496], [0.813, 2.128, 5.677], [0.694, 8.912, 12.212], [2.126, 0.716, 7.569], [0.269, 9.284, 14.984], [2.013, 1.756, 12.736], [6.137, 9.443, 5.956], [9.032, 1.146, 11.024], [1.257, 7.312, 9.979], [3.892, 10.06, 11.104], [10.492, 3.14, 12.075], [6.077, 4.917, 18.127], [5.452, 5.758, 7.078], [8.179, 10.461, 11.761], [3.242, 7.932, 6.287], [4.287, 6.706, 6.472], [5.354, 9.751, 10.527], [4.372, 2.923, 6.48], [5.309, 5.519, 8.685], [1.542, 2.821, 11.63], [6.31, 7.294, 10.594], [6.739, 2.196, 14.695], [2.237, 9.613, 15.803], [2.541, 3.38, 21.664], [4.292, 4.794, 22.15], [7.933, 5.538, 17.732], [9.379, 3.244, 19.578], [4.291, 10.042, 22.163], [6.046, 5.906, 21.869], [5.898, 8.877, 19.477], [9.54, 3.377, 21.668], [0.791, 4.792, 22.15], [2.524, 8.448, 19.513], [4.397, 7.421, 19.715], [2.541, 0.654, 21.867], [9.642, 8.481, 19.623], [4.29, 8.668, 23.635], [4.254, 6.004, 18.235], [7.787, 3.419, 23.622], [4.154, 0.827, 18.074], [4.111, 10.454, 16.131], [9.542, 2.126, 23.252], [2.54, 8.628, 21.68], [4.288, 3.422, 23.62], [0.792, 10.04, 22.163], [2.282, 1.738, 18.42], [2.563, 7.102, 17.982], [9.859, 1.437, 19.05], [0.925, 5.778, 18.226], [7.855, 9.638, 19.946], [7.793, 4.792, 22.153], [0.791, 6.226, 23.68], [8.506, 7.107, 18.816], [4.292, 0.983, 23.68], [6.038, 3.382, 21.666], [6.039, 8.63, 21.68], [9.661, 4.508, 17.992], [7.782, 4.535, 19.996], [0.792, 0.982, 23.682], [0.794, 3.421, 23.62], [7.548, 2.193, 19.019], [2.542, 7.373, 23.259], [0.804, 4.241, 19.956], [7.797, 6.226, 23.683], [9.541, 0.649, 21.872], [6.043, 0.655, 21.869], [0.246, 6.612, 16.549], [2.681, 7.896, 14.946], [4.397, 2.076, 19.83], [1.653, 3.58, 14.707], [9.543, 5.904, 21.865], [9.54, 8.626, 21.678], [4.291, 6.227, 23.679], [5.956, 3.306, 19.44], [7.79, 10.04, 22.165], [6.042, 2.13, 23.25], [7.682, 9.522, 16.435], [2.698, 3.281, 19.565], [2.602, 4.617, 18.016], [5.056, 2.561, 17.436], [2.542, 2.131, 23.249], [4.141, 9.9, 19.874], [2.54, 5.906, 21.864], [0.74, 7.168, 19.677], [0.882, 9.724, 20.093], [8.193, 0.482, 18.004], [7.792, 0.981, 23.685], [9.543, 7.372, 23.259], [0.792, 8.668, 23.635], [6.043, 7.375, 23.261], [2.297, 9.695, 17.832], [7.787, 8.666, 23.636], [4.275, 4.659, 19.965], [4.537, 5.832, 16.241], [8.295, 6.062, 14.409], [9.832, 9.547, 17.914], [5.897, 7.818, 17.681], [6.853, 5.091, 13.545], [4.036, 0.004, 12.642], [1.24, 5.847, 14.452], [5.507, 0.339, 14.216], [4.373, 7.032, 14.714], [3.966, 2.244, 14.539], [1.721, 0.962, 15.204], [9.551, 8.322, 16.284], [9.633, 7.385, 13.84], [5.379, 3.866, 15.496], [9.754, 4.783, 14.379], [8.906, 1.544, 16.499], [0.846, 0.407, 18.506], [7.828, 6.997, 16.134], [8.94, 2.827, 14.845], [5.809, 8.358, 14.962]]}, "structure_after_r2SCAN": {"cell_angstrom": [10.5, 10.5, 29.0], "elements": "O Si O O O O Si O O O Si O O O Si O O Si O Si O Si O O O Si O Si Si O Si Si O O O O Si O O O O O Si O O O O O Si Si Si Si O O O O O O O O Si O O Si Si Si O O Si O Si O O Hf O Hf Hf Hf Hf O Hf O Hf Hf O O Hf O Hf O Hf O Hf O O Hf O O O Hf O Hf O O O O O O O O O O Hf O O O O O O O O O O O Hf Hf Hf O Hf O O Hf O O O O Hf O Hf O Hf O O O O Mg O O O O Th Th Mg O O Mg O Th O O Mg O Th O", "tags": "01010000100110100100010101110100001000111101111011010101101111101001001111221122122112121211222211111221222112212122211112221221111212111222212111111111111111111111", "positions_angstrom": [[2.121, 7.28, 5.315], [6.553, 8.789, 10.0], [10.264, 1.556, 8.05], [5.267, 3.546, 12.237], [2.691, 8.242, 7.804], [8.355, 8.876, 6.87], [4.831, 10.38, 6.199], [0.05, 10.174, 6.089], [6.97, 0.501, 12.358], [6.27, 8.581, 8.438], [0.687, 0.964, 6.826], [3.186, 8.625, 10.993], [1.451, 2.47, 9.982], [10.127, 7.461, 5.686], [1.828, 7.844, 11.385], [0.096, 8.623, 8.102], [5.405, 4.219, 6.465], [5.722, 5.901, 10.185], [1.073, 3.748, 7.655], [0.381, 2.865, 8.809], [3.674, 9.359, 5.62], [9.276, 2.754, 11.073], [3.021, 3.514, 5.792], [9.212, 10.004, 12.907], [0.8, 4.905, 5.331], [6.771, 4.2, 12.112], [8.068, 3.208, 12.076], [2.439, 2.145, 14.263], [0.868, 6.426, 5.899], [3.909, 5.258, 13.692], [1.425, 3.586, 6.08], [3.498, 0.993, 8.421], [4.831, 1.484, 5.725], [4.603, 10.494, 7.791], [7.989, 9.337, 10.519], [6.742, 6.724, 6.708], [9.913, 8.779, 6.64], [4.023, 2.496, 8.024], [3.364, 0.65, 10.008], [2.612, 4.0, 11.719], [6.222, 0.068, 18.104], [7.84, 4.366, 15.837], [6.857, 8.356, 6.952], [4.409, 5.739, 11.105], [1.882, 6.576, 12.346], [9.601, 3.482, 9.654], [6.862, 4.845, 10.638], [1.055, 6.288, 7.518], [4.001, 4.635, 12.207], [6.848, 8.248, 16.08], [1.317, 7.613, 8.408], [10.335, 8.923, 13.362], [0.813, 2.128, 5.677], [0.88, 8.943, 12.122], [2.126, 0.716, 7.569], [0.442, 9.307, 14.838], [2.097, 1.704, 12.684], [6.137, 9.443, 5.956], [9.09, 1.173, 10.859], [1.275, 7.299, 9.963], [3.969, 10.038, 11.07], [10.551, 3.058, 12.052], [6.225, 4.928, 17.896], [5.452, 5.758, 7.078], [8.29, 10.483, 11.645], [3.242, 7.932, 6.287], [4.287, 6.706, 6.472], [5.449, 9.801, 10.507], [4.372, 2.923, 6.48], [5.309, 5.519, 8.685], [1.605, 2.758, 11.582], [6.357, 7.311, 10.599], [6.885, 2.231, 14.58], [2.418, 9.572, 15.631], [2.697, 3.39, 21.433], [4.447, 4.805, 21.919], [8.101, 5.524, 17.52], [9.531, 3.247, 19.347], [4.447, 10.052, 21.932], [6.202, 5.917, 21.638], [6.053, 8.918, 19.252], [9.696, 3.387, 21.437], [0.947, 4.802, 21.919], [2.666, 8.467, 19.302], [4.556, 7.46, 19.5], [2.697, 0.665, 21.636], [9.794, 8.512, 19.392], [4.446, 8.678, 23.404], [4.417, 6.051, 18.023], [7.943, 3.429, 23.392], [4.285, 0.834, 17.897], [4.282, 10.42, 15.982], [9.698, 2.136, 23.021], [2.696, 8.639, 21.449], [4.444, 3.433, 23.39], [0.948, 10.05, 21.932], [2.421, 1.754, 18.223], [2.706, 7.115, 17.786], [9.988, 1.423, 18.885], [1.07, 5.794, 18.055], [8.009, 9.643, 19.727], [7.949, 4.802, 21.922], [0.947, 6.237, 23.45], [8.722, 7.109, 18.56], [4.448, 0.994, 23.449], [6.194, 3.392, 21.435], [6.195, 8.64, 21.449], [9.838, 4.494, 17.767], [7.94, 4.551, 19.767], [0.948, 0.992, 23.451], [0.95, 3.431, 23.39], [7.712, 2.259, 18.723], [2.698, 7.384, 23.028], [0.964, 4.275, 19.741], [7.953, 6.236, 23.452], [9.697, 0.659, 21.641], [6.199, 0.665, 21.638], [0.374, 6.63, 16.381], [2.82, 7.859, 14.757], [4.541, 2.096, 19.646], [1.642, 3.518, 14.615], [9.698, 5.915, 21.634], [9.695, 8.636, 21.447], [4.447, 6.238, 23.448], [6.101, 3.315, 19.206], [7.946, 10.05, 21.934], [6.198, 2.14, 23.019], [7.786, 9.565, 16.195], [2.856, 3.305, 19.332], [2.751, 4.643, 17.786], [5.18, 2.581, 17.28], [2.698, 2.141, 23.018], [4.283, 9.928, 19.657], [2.696, 5.917, 21.634], [0.896, 7.197, 19.486], [1.031, 9.756, 19.864], [8.347, 0.51, 17.763], [7.948, 0.991, 23.454], [9.699, 7.383, 23.028], [0.948, 8.678, 23.404], [6.199, 7.386, 23.03], [2.437, 9.7, 17.642], [7.943, 8.677, 23.406], [4.432, 4.685, 19.739], [4.733, 5.907, 16.047], [8.396, 6.122, 14.186], [9.967, 9.562, 17.683], [6.057, 7.863, 17.478], [6.89, 5.171, 13.386], [4.091, -0.074, 12.625], [1.353, 5.842, 14.332], [5.649, 0.372, 14.111], [4.516, 7.026, 14.471], [4.062, 2.282, 14.443], [1.885, 0.944, 15.166], [9.688, 8.32, 16.082], [9.726, 7.467, 13.696], [5.542, 3.897, 15.372], [9.853, 4.856, 14.138], [9.132, 1.541, 16.305], [0.974, 0.435, 18.243], [7.965, 7.02, 15.94], [9.136, 2.867, 14.645], [5.953, 8.354, 14.736]]}, "run_times": ["melt and quench of 2 cells with the learned potential PET-MAD, 64 runs (164 atoms): 2,047 to 6,307 s each on 4 vCPUs (AMD EPYC, Intel Xeon).", "r²SCAN relaxation, 128 runs (164 atoms): 174 to 1,179 s each on 16 vCPUs (AMD EPYC, Intel Xeon).", "HSE06 single point, 4 runs (164 atoms): 700 to 747 s each on 16 vCPUs (AMD EPYC)."]}